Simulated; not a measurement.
{"formula": "Gd3MnGaS7", "space_group": "P6_3", "property": "band gap", "method": {"name": "HSE06, without phonons or spin–orbit coupling", "program": "dft", "known_error": "In our tests on 44 magnetic insulators of 3d metals, HSE06 missed the measured gap, mostly an edge of absorption, by 0.7 eV on average, and was usually too wide."}, "notes": ["Whether the gap is direct is judged in the zone of the magnetic cell, which is twice as large as the crystal's primitive cell and folds its bands.", "Excitations within a partly filled d shell can absorb light far below this gap.", "HSE06 with spin–orbit coupling isn't set up here for magnets.", "The remaining notes are on the crystal's structure and ground state.", "r²SCAN can choose the wrong magnetic order, or give one to a crystal that really has none."], "values": {"band_gap_eV": 2.8, "gap_type": "indirect", "least_direct_gap_eV": 2.87, "band_gap_with_spin_orbit_eV": null}, "structure": {"cell": {"a": 9.771, "c": 6.157}, "sites": [["Gd", "6c", 0.1519, 0.3787, 0], ["Mn", "2a", 0, 0, 0.3163], ["Ga", "2b", "1/3", "2/3", 0.4237], ["S", "2b", "1/3", "2/3", 0.7886], ["S", "6c", 0.0917, 0.5718, 0.2677], ["S", "6c", 0.1022, 0.2407, 0.5816]], "relaxed_in": "r²SCAN", "starting_structure": "a calculated one from the Materials Project"}, "ground_state": {"method": "r²SCAN", "program": "dft", "energy_above_hull_meV_per_atom": 1, "band_gap_eV": 1.75, "magnetic_order": "antiferromagnetic"}, "run_times": {"this_property": ["HSE06 single point with band energies (48 atoms, 6 k-points, bands at 7 k-points, spin-polarised): 4.4 min on 32 vCPUs (Intel Xeon)."]}}